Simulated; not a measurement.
{"formula": "Ba2BiPdO6", "space_group": "C2/m", "property": "a calculation that gave no result", "of": {"calculation": "magnetocrystalline anisotropy", "settings": {"functional": "r2SCAN", "self-consistent": false}}, "method": {"name": "magnetocrystalline anisotropy, for the crystal as relaxed in r²SCAN", "program": "dft"}, "notes": ["The remaining notes are on the crystal's structure and ground state.", "r²SCAN can choose the wrong magnetic order, or give one to a crystal that really has none."], "caution": "The crystal's structure or ground state is in some doubt; see the notes after the results.", "structure": {"cell": {"a": 11.638, "b": 5.665, "c": 5.243, "beta": 110.73}, "sites": [["Ba", "4i", 0.2689, 0, 0.7883], ["Bi", "2a", 0, 0, 0], ["Pd", "2d", 0, 0.5, 0.5], ["O", "4i", 0.1807, 0, 0.2524], ["O", "8j", 0.0668, 0.26, 0.7824]], "relaxed_in": "r²SCAN", "starting_structure": "a calculated one from the Alexandria database"}, "ground_state": {"method": "r²SCAN", "program": "dft", "energy_above_hull_meV_per_atom": 112, "magnetic_order": "antiferromagnetic"}, "notes_on_the_results": {"notes": ["The anisotropy is not settled, since second variation couldn't be solved, and self-consistent runs alone aren't made for an order of so low a symmetry. The finest k-mesh has 48 points, with a smearing of 0.05 eV.", "The remaining notes are on the crystal's structure and ground state.", "Without a U, the gap in r²SCAN of a compound with moments on an open d shell can be several times too narrow."]}, "run_times": {"this_calculation": ["r²SCAN single point with force-theorem magnetic anisotropy, stopped by an error (20 atoms, 48 k-points, spin-polarised): 58 s on 16 vCPUs (AMD EPYC).", "r²SCAN single point (20 atoms, 48 k-points, spin-polarised): 22 s on 16 vCPUs (AMD EPYC).", "pymatgen, Ewald sums of magnetic dipoles: 1 s on 4 vCPUs (AMD EPYC).", "Together these used 21 vCPU-minutes."]}}